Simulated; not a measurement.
{"formula": "CoNi4Ga5", "space_group": "P4/mmm", "property": "Bader charges", "method": {"name": "r²SCAN, with Bader's analysis of the density", "program": "our DFT code", "known_error": "In our tests on over 100 crystals, our DFT code's and VASP's mean charges of an element differed by 0.01 e in the median, and by about 0.3 e at most, in perchlorates, where our DFT code's match a calculation with all the electrons."}, "notes": ["A Bader charge is not an oxidation state: in a salt it's usually smaller, and in an alloy it also counts how the atoms share the space.", "Our own script averages the atoms' charges, and gives any maximum of the density on a bond between two like atoms of a non-metal or metalloid to those atoms.", "Electrons between the atoms, as in an electride, count as an atom's unless the density has a maximum there.", "The remaining notes are on the crystal's structure and ground state.", "r²SCAN puts the magnetic metals Cr, Fe and Co too low in energy beside many of their compounds, so one that has been made can seem unstable, most of all where that element is among its competing phases.", "r²SCAN can give a metal moments that are too large, or that the real one lacks, and can choose the wrong order."], "structure": {"cell": {"a": 2.888, "c": 14.245}, "sites": [["Co", "1a", 0, 0, 0], ["Ni", "2g", 0, 0, 0.1992], ["Ni", "2g", 0, 0, 0.3987], ["Ga", "1d", 0.5, 0.5, 0.5], ["Ga", "2h", 0.5, 0.5, 0.0979], ["Ga", "2h", 0.5, 0.5, 0.2994]], "relaxed_in": "r²SCAN", "starting_structure": "a calculated one from the Alexandria database"}, "values": {"mean_charges_e": {"Co": -0.32, "Ni": -0.34, "Ga": 0.34}, "mean_basin_volumes_Å3": {"Co": 11.9, "Ni": 12.0, "Ga": 11.8}}, "ground_state": {"method": "r²SCAN", "program": "our DFT code", "energy_above_hull_meV_per_atom": 49, "magnetic_order": "ferromagnetic"}, "run_times": {"this_property": ["Our DFT code, r²SCAN single point with Bader charges (10 atoms, 784 k-points, spin-polarised): 44 s on 16 vCPUs (AMD EPYC)."]}}